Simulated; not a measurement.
{"film": "amorphous In–Ga–Zn oxide (In:Ga:Zn = 1:3:6)", "defect": "an oxygen vacancy", "method": "Plane-wave PAW DFT in VASP 6.6.1, with the potentials In_d, Ga_d_GW, Zn, O and H, at 450 eV, in a periodic amorphous cell of about 72 metal atoms, made self-consistent at the one k-point (¼, ¼, ¼). Each run begins with a rough one in PBEsol, which in a charged cell gives a BRMIX warning, as it starts from neutral atoms. Every run is a single point at a structure that r²SCAN relaxed in our DFT code, in a cell that a learned potential had quenched. A defect's structure is a minimum from a search about one site. It needn't be the lowest there, nor its charge the stable one. The cell has one defect for about 100 O, and a uniform background cancels any charge. Its O are matched to the perfect film's by the least movement, which also names any vacant site, and a distance from the defect is from the nearest of that site and its H. r²SCAN and LAK are meta-GGAs, and HSE06 is a screened hybrid. A quadrupole coupling, as NMR sees it, is C_Q = eQV_zz/h, where V_zz is the largest principal value in size of the electric field gradient at the nucleus, with the atoms at rest and no spin. η is that tensor's asymmetry, from 0 to 1, and near 1 the sign of C_Q means little. Q is 2.85783 for ²H, −25.58 for ¹⁷O, 772 for ¹¹⁵In, 107 for ⁷¹Ga and 122 for ⁶⁷Zn, in mb (Pyykkö, Mol. Phys. 116, 1328, 2018), the last good to 8%. The cores are frozen, so their polarisation is left out. The atoms described are any H, any hydroxyl's O, the nearest metal to any H on metal and, where electrons are trapped, the nearby metal or pair of metals whose spheres gain most s electrons in r²SCAN. Beside an H, those must also match the metals that hold the electrons in our DFT code. If that leaves no O or no metal, the most changed one is added, which is that within 4 Å whose 1s level the defect moves most, up or down. In, Ga and Zn count as bonded to O within 2.65, 2.35 and 2.5 Å, and to H within 2.45, 2.2 and 2.25, and H to O within 1.3.", "film's_making": "The film is modelled by 8 cubic, periodic and stoichiometric cells of 154 atoms, with no surface and no hydrogen of their own. A learned potential cooled each from a melt, at 10 K/ps from 1,900 to 700 K, at no pressure. r²SCAN relaxed the cells to zero pressure, though a cube keeps a shear stress of about 1 GPa, and aged them: it put a vacancy (neutral, and +2) or a proton at each O, or a hydride beside each metal atom, relaxed, undid that and relaxed again, and kept any form that was over 0.04 eV lower with no O–O or metal–metal bond. A wider search can still find lower ones. A sputtered or ALD film isn't made so, and its structure may differ.", "known_errors": "Against PySCF's r²SCAN with all electrons in 11 small molecules, the gradients at In, Ga and Zn were on average 10 to 12% too small with the usual potentials, and 2 to 4% with semicore ones, which free the next s and p shells. With either they were about 4% too small at O, and 3% too large at H. In four cells of amorphous InGaZnO₄, semicore potentials raised In's by 10%, Ga's by 9% and Zn's by 4%. No value here is corrected for that. In five defects' cells with the usual potentials, a cutoff of 600 eV or four k-points moved an element's in r²SCAN by under 1% on average. No larger cell was tried, and no second code has repeated a film.", "lab_check": "Against seven measured couplings of Zn, Ga and O in crystalline oxides and hydroxides, r²SCAN's median miss was 20%, which misses our bar of 15%, LAK's 20% and HSE06's 18%. r²SCAN's were 20 to 26% too small at three Ga, 43% at the one Zn, and up to 17% too large at three O. With semicore potentials, which we tried afterwards, its median miss was 18%. We found none at In or H, or in a film.", "series": "Quadrupole couplings: oxygen vacancies in amorphous In–Ga–Zn oxide (In:Ga:Zn = 1:3:6)", "cell": {"name": "cell 3, site 132", "atoms_with_no_defect": "In7 Ga21 Zn42 O84", "side_Å": 12.53, "film's_density_g/cm³": 5.44}, "charge": "0", "metals_about_the_vacant_site_in_the_perfect_film": "Ga2Zn", "atoms_within_4_Å_of_the_defect_or_described_below,_by_their_numbers_in_this_cell,_xyz_in_Å": "the vacant site: 0.00 0.00 0.00; Ga 27: -0.72 -0.69 0.85; Ga 10: 0.80 0.97 -0.42; O 101: 1.89 0.27 -1.74; O 77: -2.47 -0.05 0.93; O 106: -0.76 -2.53 0.37; O 97: -0.19 2.45 -1.18; O 108: 2.14 -1.87 0.59; O 78: -0.28 -1.02 2.74; Zn 59: 1.79 -0.72 2.30; Zn 36: 0.83 -2.81 -0.74; O 92: 2.23 2.16 0.20; O 94: 1.28 1.25 2.69; Zn 33: -2.08 2.39 -1.57; Zn 29: 3.19 -1.09 -1.20; O 122: -2.97 -1.32 -1.61; O 116: 0.86 -2.35 -2.66; In 6: 1.27 -0.35 -3.57; In 5: 1.12 3.16 1.84; Zn 69: -0.10 0.61 3.89", "about_this_form": ["The film doesn't go back once this defect is undone, so its changes include a lasting rearrangement."], "nuclei": [{"nucleus": "¹⁷O of atom 122", "is": "the most changed O within 4 Å", "neighbours_(and_how_many_O_each_metal_has)": "Ga at 1.84 Å (4 O), Ga at 1.88 Å (4 O), Zn at 1.98 Å (4 O)", "from_the_defect_Å": 3.63, "in_the_perfect_film": "Ga at 1.87 Å (4 O), Ga at 1.91 Å (4 O), Ga at 1.91 Å (4 O)", "moved_from_there_Å": 0.52, "in_the_perfect_film_in_r²SCAN": {"C_Q_MHz": 5.63, "η": 0.35}, "C_Q_MHz": {"r²SCAN": 5.7, "LAK": 5.33, "HSE06": 5.86}, "η": {"r²SCAN": 0.65, "LAK": 0.67, "HSE06": 0.67}}, {"nucleus": "⁷¹Ga of atom 10", "is": "a metal with a share of the trapped electrons", "neighbours": "O at 1.85, 1.94 and 1.97 Å; nearest metal Ga at 2.58 Å", "from_the_defect_Å": 1.32, "in_the_perfect_film": "O at 1.80, 1.80, 1.86 and 1.87 Å; nearest metal Ga at 2.96 Å", "moved_from_there_Å": 0.52, "s_electrons_gained_in_r²SCAN": 0.08, "in_the_perfect_film_in_r²SCAN": {"C_Q_MHz": 19.4, "η": 0.16}, "C_Q_MHz": {"r²SCAN": 21.9, "LAK": -23.0, "HSE06": 22.7}, "η": {"r²SCAN": 0.97, "LAK": 0.98, "HSE06": 1.0}}, {"nucleus": "⁷¹Ga of atom 27", "is": "a metal with a share of the trapped electrons", "neighbours": "O at 1.86, 1.89 and 1.97 Å; nearest metal Ga at 2.58 Å", "from_the_defect_Å": 1.31, "in_the_perfect_film": "O at 1.80, 1.81, 1.85 and 1.87 Å; nearest metal Ga at 3.01 Å", "moved_from_there_Å": 1.23, "s_electrons_gained_in_r²SCAN": 0.07, "in_the_perfect_film_in_r²SCAN": {"C_Q_MHz": 18.5, "η": 0.48}, "C_Q_MHz": {"r²SCAN": 17.6, "LAK": 18.4, "HSE06": 18.3}, "η": {"r²SCAN": 0.48, "LAK": 0.59, "HSE06": 0.5}}], "other_atoms_within_4_Å": {"columns": "the atom (and its neighbours), its distance from the defect in Å, C_Q in MHz in the perfect film in r²SCAN, the same here in r²SCAN, LAK and HSE06, and η here in r²SCAN", "rows": ["O 101 (InGaZn) 2.58 4.17 4.47 4.20 4.67 0.21", "O 77 (GaZn2) 2.64 3.82 4.32 3.98 4.54 0.57", "O 106 (Ga2Zn) 2.66 5.40 5.46 5.18 5.61 0.83", "O 97 (Ga2Zn) 2.73 5.57 5.61 5.22 5.83 0.42", "O 108 (Zn4) 2.90 2.51 3.46 -3.36 -3.52 1.00", "O 78 (GaZn3, was Zn4) 2.93 -2.80 -3.06 -2.90 -3.15 0.71", "Zn 59 (5 O, was 4 O) 3.00 -18.1 17.8 18.4 18.1 0.33", "Zn 36 (4 O) 3.03 16.7 -16.0 -16.2 -16.4 0.95", "O 92 (InGaZn2) 3.11 2.81 -2.69 -2.63 -2.72 0.53", "O 94 (InZn2) 3.23 4.57 4.86 4.50 5.08 0.63", "Zn 33 (4 O) 3.54 31.7 35.8 36.4 36.3 0.43", "Zn 29 (5 O) 3.57 29.3 -24.9 -25.4 -25.8 0.60", "O 116 (InGaZn2) 3.65 1.96 2.20 2.16 -2.22 0.99", "In 6 (6 O) 3.80 -299 -232 -230 -245 0.34", "In 5 (5 O) 3.83 -164 184 181 194 0.71", "Zn 69 (4 O) 3.94 33.1 28.0 28.4 28.3 0.54"]}, "run_times": ["r²SCAN ground state, with core levels and field gradients, in VASP, 2 runs (153 to 154 atoms): 355 to 869 s each on 16 vCPUs (AMD EPYC).", "LAK ground state, with core levels and field gradients, in VASP (153 atoms): 507 s on 16 vCPUs (Intel Xeon).", "HSE06 ground state, with core levels and field gradients, in VASP (153 atoms): 2,294 s on 16 vCPUs (AMD EPYC)."]}